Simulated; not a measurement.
{"material": "amorphous Ge₃₀Si₂₃Sb₉S₃₈", "family": "infrared chalcogenide glasses", "design": {"base": "S", "second": "Ge", "second_percent": 30, "third": "Sb", "third_percent": 9, "fourth": "Si", "fourth_percent": 23}, "nominal_atomic_percent": {"Ge": 30.0, "S": 38.0, "Sb": 9.0, "Si": 23.0}, "method": "One cell of this glass, which learned potentials quenched from the melt and DFT then relaxed. One cell's values scatter about the glass's. The melts were cooled under a load, which was chosen to bring six trial glasses near their measured densities. So fast a quench leaves more disorder than a real glass has, and the composition may really crystallise or unmix. VASP then calculated the cells in r²SCAN+rVV10 at one k-point, without spin. A cell counts as relaxed if no force is over 0.15 eV/Å. A learned potential proposes how the ions follow a strain or a field, and directions in which it slides are pinned. That can leave one cell's modulus a fifth too high. The moduli are Voigt's averages, an upper bound. Neighbours are counted within 0.4 Å of the sum of their covalent radii but not across four-membered rings, and their means are over the atoms. The mean bond length averages each kind of bond's median. The formation energy is from the elements' crystals and molecules, whose runs had their own cutoff and k-meshes, with no correction. The electrons' responses are plain r²SCAN's. The spectrum is of independent electrons on a finer mesh, with the empty bands raised by HSE06's shift. Tauc's line is fitted where α is 100,000 to 400,000 per cm. The index is at 1550 nm, from that spectrum alone. The index leaves out the defects' absorption, below the Tauc gap or under 0.25 eV in r²SCAN. A nearly gapless cell's index can be a fifth from the others'.", "check_against_measurements": {"summary": "Against measurements on chalcogenide films and glasses, this method's mean error, and its root-mean-square error in a change, were: density 3% low and 4% (32 cases, and 1 with no value); Young's modulus 14% low and 20% (32 cases); index 7% high and 11% (18 cases); dielectric constant κ 4% high and 24% (8 cases, and 2 with no value); Tauc gap 22% low and 29% (27 cases). Over amorphous materials of all sorts, they were 1% high and 2% for 50 bond lengths, and 1% high and 13% for 53 coordination numbers. Between like materials the Tauc gap did no better than predicting no change. There were too few cases to judge dielectric constant κ. No formation energy or thermal conductivity was compared.", "properties": {"density": {"bar": "met", "least_change_taken_as_resolved": "10%"}, "Young's modulus": {"bar": "missed, with an error in a change of 20%, against a bar of 13% and 44% for predicting no change", "least_change_taken_as_resolved": "22%"}, "refractive index": {"bar": "missed, with an error in a change of 11%, against a bar of 3.5% and 22% for predicting no change", "least_change_taken_as_resolved": "13%"}, "mean bond length": {"bar": "missed, with an error in a change of 2.7% among films, against a bar of 2% and 22% for predicting no change", "least_change_taken_as_resolved": "4%"}, "mean coordination number": {"bar": "missed, with an error in a change of 13% (15% among films), against a bar of 10% and 69% for predicting no change", "least_change_taken_as_resolved": "17%"}}, "failed": {"Tauc gap, between like materials": "an error in a change of 29%, against a bar of 9% and 24% for predicting no change"}}, "atoms_in_the_cell": {"Ge": 30, "S": 38, "Sb": 10, "Si": 23}, "density_g_per_cm3": 3.406, "youngs_modulus_gpa": 41.156, "mean_coordination": 3.129, "mean_bond_length_angstrom": 2.36, "formation_energy_ev_per_atom": -0.211, "refractive_index": 3.226, "tauc_gap_ev": 1.047, "bulk_modulus_gpa": 26.946, "shear_modulus_gpa": 16.523, "hse06_gap_between_levels_at_gamma_ev": 0.689, "failures": ["It gave no response to a field. Its ε∞ was very uneven or far too large, as a level in the gap can make it, and is left out."], "structure_from_the_learned_potential": {"cubic_cell_side_angstrom": 13.672, "positions_angstrom": {"Ge": [[4.982, 5.918, 4.899], [4.161, 5.509, 7.331], [5.423, 13.556, 4.535], [6.612, 1.258, 9.576], [10.382, 3.194, 10.421], [1.707, 10.115, 7.686], [1.228, 4.922, 1.136], [2.286, 13.285, 3.841], [13.621, 8.373, 1.883], [2.917, 3.517, 6.661], [13.499, 13.471, 12.878], [1.368, 7.727, 12.222], [12.693, 8.189, 5.615], [3.704, 3.715, 4.338], [2.358, 10.966, 9.867], [2.006, 7.028, 2.196], [5.13, 0.593, 0.938], [12.262, 10.254, 11.209], [1.436, 1.293, 2.202], [0.702, 4.393, 6.232], [3.541, 13.201, 6.049], [13.583, 10.489, 5.993], [1.324, 10.982, 3.928], [1.008, 10.104, 11.714], [1.505, 1.026, 11.45], [10.903, 8.887, 12.787], [0.609, 6.702, 10.058], [10.387, 0.745, 11.172], [1.041, 6.804, 5.768], [3.029, 4.284, 13.063]], "S": [[7.963, 6.374, 8.062], [8.842, 6.564, 4.903], [8.916, 0.452, 3.319], [10.397, 3.262, 4.551], [7.741, 5.65, 11.225], [6.791, 13.005, 0.126], [8.697, 5.419, 1.882], [4.369, 12.792, 2.611], [7.572, 8.767, 13.202], [5.389, 10.347, 7.74], [4.267, 9.529, 0.454], [9.487, 1.578, 13.181], [11.866, 5.677, 3.25], [5.891, 11.156, 11.072], [0.017, 3.193, 4.485], [6.88, 11.818, 4.844], [11.53, 6.972, 7.176], [4.963, 4.811, 9.342], [11.417, 12.802, 8.371], [6.107, 2.429, 1.774], [0.433, 1.388, 8.308], [12.06, 9.713, 9.01], [12.406, 3.542, 11.668], [8.378, 13.378, 10.691], [5.029, 6.389, 0.213], [10.059, 8.735, 2.561], [7.079, 3.333, 4.894], [6.653, 8.349, 2.774], [11.244, 2.863, 7.982], [7.867, 3.026, 8.663], [12.27, 0.35, 5.488], [1.987, 3.355, 10.913], [5.104, 8.09, 10.489], [6.236, 2.164, 11.759], [9.993, 11.233, 5.51], [8.517, 9.141, 10.099], [10.792, 6.576, 10.391], [8.707, 0.739, 6.533]], "Sb": [[2.22, 7.398, 8.048], [12.608, 1.1, 1.337], [12.909, 6.813, 13.556], [3.443, 13.412, 10.216], [2.893, 1.615, 0.005], [3.678, 9.734, 4.167], [4.05, 1.404, 7.867], [11.812, 12.198, 2.376], [1.728, 11.738, 13.659], [10.187, 11.416, 0.141]], "Si": [[0.204, 10.736, 1.844], [7.079, 4.874, 9.312], [1.618, 3.473, 3.073], [11.595, 12.449, 11.913], [8.683, 12.86, 5.051], [8.748, 7.019, 9.926], [12.187, 0.919, 7.55], [2.969, 7.215, 4.384], [3.659, 10.794, 6.531], [5.56, 2.256, 3.835], [12.175, 7.602, 9.109], [5.93, 8.242, 0.743], [3.23, 7.614, 0.241], [6.734, 9.219, 11.282], [11.843, 7.809, 3.378], [0.136, 4.314, 10.304], [8.708, 1.993, 4.788], [7.661, 0.766, 12.453], [9.854, 5.125, 3.688], [8.504, 7.297, 2.92], [4.596, 10.066, 9.737], [11.771, 12.099, 6.329], [13.362, 3.432, 8.17]]}}, "structure_relaxed_by_dft": {"cubic_cell_side_angstrom": 13.689, "positions_angstrom": {"Ge": [[5.018, 5.883, 4.826], [4.235, 5.539, 7.304], [5.434, 13.507, 4.622], [6.434, 1.503, 9.956], [10.399, 3.299, 10.42], [1.653, 10.155, 7.673], [0.999, 4.726, 1.18], [2.305, 13.205, 3.798], [13.601, 8.387, 1.826], [2.926, 3.533, 6.795], [13.452, 13.57, 12.902], [1.359, 7.789, 12.189], [12.735, 8.204, 5.568], [3.746, 3.655, 4.47], [2.341, 11.076, 9.84], [1.881, 6.904, 2.11], [5.118, 0.612, 1.02], [12.279, 10.321, 11.181], [1.477, 1.26, 2.287], [0.682, 4.387, 6.263], [3.447, 13.154, 6.02], [13.615, 10.517, 5.94], [1.369, 10.912, 3.863], [1.009, 10.182, 11.682], [1.494, 1.101, 11.49], [10.835, 8.983, 12.663], [0.628, 6.71, 10.023], [10.314, 0.85, 11.182], [1.058, 6.774, 5.721], [2.998, 4.267, 13.211]], "S": [[8.049, 6.271, 8.02], [8.883, 6.577, 4.864], [8.912, 0.438, 3.363], [10.445, 3.263, 4.556], [7.763, 5.752, 11.225], [6.758, 13.031, 0.187], [8.761, 5.392, 1.868], [4.414, 12.76, 2.644], [7.54, 8.769, 13.124], [5.345, 10.293, 7.701], [4.22, 9.504, 0.474], [9.572, 1.503, 13.312], [11.932, 5.672, 3.244], [5.899, 11.15, 11.028], [0.133, 3.127, 4.52], [6.919, 11.817, 4.944], [11.58, 6.999, 7.145], [5.026, 4.741, 9.306], [11.501, 12.787, 8.348], [6.125, 2.402, 1.938], [0.458, 1.409, 8.328], [12.117, 9.738, 8.955], [12.458, 3.516, 11.679], [8.198, 13.583, 10.741], [4.99, 6.379, 0.136], [10.077, 8.726, 2.515], [7.129, 3.3, 5.018], [6.677, 8.325, 2.688], [11.246, 2.802, 7.988], [7.932, 2.981, 8.885], [12.346, 0.347, 5.482], [2.024, 3.356, 10.912], [5.003, 8.109, 10.478], [6.333, 2.39, 12.192], [10.04, 11.231, 5.497], [8.419, 9.145, 9.937], [10.822, 6.629, 10.369], [8.787, 0.721, 6.581]], "Sb": [[2.228, 7.44, 8.009], [12.659, 1.137, 1.423], [12.734, 7.129, 13.407], [3.458, 13.493, 10.228], [2.888, 1.631, 0.072], [3.701, 9.655, 4.14], [4.102, 1.319, 7.794], [11.86, 12.233, 2.378], [1.715, 11.826, 13.625], [10.253, 11.442, 0.14]], "Si": [[0.212, 10.747, 1.789], [7.136, 4.881, 9.348], [1.75, 3.464, 3.106], [11.569, 12.527, 11.876], [8.721, 12.872, 5.1], [8.782, 7.044, 9.867], [12.25, 0.901, 7.55], [2.957, 7.125, 4.282], [3.621, 10.728, 6.5], [5.605, 2.203, 4.001], [12.214, 7.636, 9.082], [5.907, 8.23, 0.665], [3.179, 7.595, 0.224], [6.694, 9.191, 11.204], [11.855, 7.805, 3.352], [0.162, 4.312, 10.326], [8.77, 1.982, 4.839], [7.681, 0.839, 12.646], [9.913, 5.128, 3.676], [8.529, 7.278, 2.873], [4.555, 10.096, 9.711], [11.816, 12.121, 6.3], [13.351, 3.425, 8.198]]}}, "run_times": ["melt and quench on a learned NEP in LAMMPS, and an anneal on PET-MAD-S 1.6, 6 runs (99 to 101 atoms): 1,192 to 1,238 s each on 4 vCPUs (AMD EPYC).", "r²SCAN+rVV10 relaxation in VASP, 6 runs (99 to 101 atoms): 529 to 1,491 s each on 16 vCPUs (AMD EPYC, Intel Xeon).", "r²SCAN response to a field in VASP, 4 runs (99 to 101 atoms): 1,945 to 5,938 s each on 16 vCPUs (AMD EPYC, Intel Xeon).", "r²SCAN+rVV10 force constants in VASP, 4 runs (99 to 101 atoms): 496 to 627 s each on 16 vCPUs (AMD EPYC).", "r²SCAN+rVV10 elastic constants in VASP, 6 runs (99 to 101 atoms): 701 to 1,365 s each on 16 vCPUs (AMD EPYC, Intel Xeon).", "HSE06 levels in VASP, 4 runs (99 to 101 atoms): 128 to 211 s each on 16 vCPUs (AMD EPYC).", "r²SCAN optical spectrum in VASP, 4 runs (99 to 101 atoms): 410 to 617 s each on 16 vCPUs (AMD EPYC, Intel Xeon)."]}